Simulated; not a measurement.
{"material": "amorphous Nb₂₆Pb₁₆Te₅₈ oxide", "nominal_atomic_percent": {"Nb": 8.75, "O": 66.33, "Pb": 5.39, "Te": 19.53}, "how_its_cells_were_made": "The learned potential PET-MAD-S 1.6 cooled 6 melts of about 99 atoms (starting temperature 3200 to 3500 K) at 70 to 78 K/ps, with its pressure corrected to DFT's, to 45% of their starting temperature, and then to 300 K in a few ps. VASP, in r²SCAN+rVV10 without spin, then relaxed each glass's atoms and volume at 0 K. Springs kept the hot anions from pairing. So fast a quench leaves more disorder than a real glass has, and the composition may really crystallise or unmix.", "cell": "Number 6 of 6. One cell's values scatter about the glass's.", "atoms_in_the_cell": {"Nb": 8, "O": 65, "Pb": 5, "Te": 20}, "structure": {"method": "A learned potential's quench, last relaxed in r²SCAN+rVV10 by our DFT code.", "cubic_cell_side_angstrom": 11.489, "positions_angstrom": {"Nb": [[9.43, 10.95, 4.07], [6.19, 1.99, 8.95], [7.93, 4.06, 10.8], [0.35, 8.84, 5.82], [1.46, 0.8, 7.0], [0.07, 10.68, 10.26], [7.44, 5.79, 7.96], [9.65, 7.59, 10.4]], "O": [[9.4, 7.28, 3.3], [10.96, 3.43, 2.12], [9.08, 6.94, 8.6], [8.11, 8.84, 10.75], [2.9, 6.32, 3.14], [9.86, 7.85, 0.8], [0.1, 5.13, 5.99], [0.29, 10.95, 0.58], [4.67, 0.68, 4.29], [0.49, 10.42, 6.75], [7.38, 2.13, 10.43], [2.41, 9.11, 2.51], [5.79, 0.25, 8.85], [3.61, 0.54, 0.5], [1.24, 11.36, 8.96], [9.36, 0.91, 5.51], [8.0, 10.06, 8.25], [3.54, 4.05, 5.52], [10.49, 0.59, 3.13], [5.48, 9.36, 10.55], [3.94, 7.21, 9.67], [10.98, 9.75, 4.39], [7.58, 0.44, 3.49], [8.81, 9.71, 2.75], [0.04, 1.54, 10.51], [8.53, 5.84, 10.87], [9.69, 3.51, 10.03], [6.2, 4.5, 0.13], [6.08, 10.92, 6.19], [6.09, 9.72, 2.34], [0.16, 6.14, 1.76], [3.88, 3.53, 0.91], [2.31, 2.46, 7.62], [4.0, 7.46, 0.82], [11.35, 6.73, 10.25], [0.75, 4.18, 11.08], [7.61, 6.82, 6.21], [1.21, 1.09, 5.28], [2.2, 8.32, 6.04], [8.48, 3.45, 1.1], [11.06, 1.73, 7.47], [6.47, 7.14, 8.89], [4.79, 7.53, 5.6], [9.12, 4.89, 7.15], [8.02, 1.77, 7.73], [1.71, 7.42, 8.47], [8.73, 3.6, 3.94], [10.61, 9.12, 9.7], [9.57, 11.34, 10.24], [1.61, 9.16, 10.61], [8.56, 9.89, 5.66], [6.85, 7.96, 4.1], [4.66, 2.44, 9.97], [5.86, 5.25, 6.85], [4.2, 9.16, 7.69], [7.02, 4.24, 8.98], [6.02, 2.85, 2.61], [1.7, 2.25, 1.42], [7.82, 11.29, 0.83], [10.67, 7.68, 6.71], [0.52, 7.26, 4.29], [5.22, 2.55, 7.23], [1.24, 4.33, 3.8], [3.3, 0.07, 6.8], [7.19, 5.46, 2.49]], "Pb": [[3.82, 10.62, 9.52], [10.93, 2.88, 4.77], [6.66, 2.26, 4.78], [9.96, 1.39, 0.9], [1.78, 0.01, 2.28]], "Te": [[11.07, 7.78, 2.39], [1.14, 4.17, 1.64], [10.69, 5.89, 7.52], [8.99, 4.71, 2.47], [9.46, 0.64, 7.4], [3.77, 3.76, 7.31], [5.41, 4.41, 1.85], [5.54, 7.5, 10.65], [6.12, 6.29, 5.14], [3.83, 7.95, 2.62], [1.74, 7.3, 10.4], [7.16, 9.35, 6.75], [0.01, 3.18, 9.65], [3.1, 2.19, 11.29], [1.79, 5.83, 4.77], [6.37, 0.05, 2.05], [7.76, 8.16, 2.47], [7.76, 10.64, 10.31], [4.32, 10.75, 5.41], [3.46, 7.51, 7.37]]}}, "density": {"method": "The volume that VASP's r²SCAN+rVV10 gave after the learned potential's quench.", "known_error": "It was 4% from the measured density (root mean square) in 45 oxide glasses and dense films.", "g_per_cm3": 5.88}, "thermal_conductivity": {"method": "Calculated by the harmonic theory of Allen and Feldman, in r²SCAN+rVV10 without spin, by our plane-wave PAW DFT code. That relaxed the cell's atoms again at its volume, to 0.003 eV/Å, and found its force constants by perturbation theory, at 500 eV and Γ. They were interpolated to 4×4×4 wavevectors, with the long-ranged forces of the Born charges. A mode's diffusivity sums its couplings to the others by the heat flux, and we gave that sum's delta function a Gaussian's standard deviation of 0.91 meV, which is four spacings of the lower half of the modes. The modes have Bose–Einstein statistics, and the structure is frozen at every temperature. Anharmonicity, the long free paths of sound waves, any electrons' heat and a film's interfaces are left out.", "known_error": "It usually reads low, and it failed its check on films. For about 55 bulk oxide glasses at room temperature, it gave a median 0.8 of the measured value, and 0.65 to 1.1 for eight in ten. About a quarter of those were measured as diffusivities, which we multiplied by our own heat capacities. For 19 oxide and nitride films the median was 0.8 too, but that range was 0.5 to 1.6, and it predicted the changes between one laboratory's films no better than assuming none. In–Zn and In–Ga–Zn oxides read 0.45 to 0.75, and no oxide of Hf or Zr could be checked. Other temperatures are nearly unchecked, and the cold values can be much lower still, as Si₃N₄'s was at 100 K.", "cautions": ["Some of these results are doubtful; see the notes after them."], "at_300_k_w_per_m_k": 0.576, "along_x_y_and_z_at_300_k_w_per_m_k": [0.621, 0.489, 0.619], "by_temperature_w_per_m_k": {"100 K": 0.325, "150 K": 0.425, "200 K": 0.493, "250 K": 0.542, "300 K": 0.576, "400 K": 0.621, "500 K": 0.646, "600 K": 0.661}, "notes_on_the_results": {"cautions": ["In this cell, some interpolated modes away from Γ are imaginary, and are left out."]}}, "dielectric_response": {"method": "Perturbation theory in r²SCAN+rVV10 by our DFT code, on a shifted 2×2×2 mesh, with the ions' part from the harmonic modes at Γ. One soft mode can dominate that part in a cell.", "known_error": "These weren't themselves checked against measurements. In 356 oxide cells both constants were a median 2% above those of a method in VASP, whose static constant erred by about 25% against measured oxides. That one was 1.6 to 1.8 times too high for five of nine films with much La or Zr, and only 0.4 to 0.6 of the four highest measured constants, those of Nb₂O₅, SrTa₂O₆, LaLuO₃ and a bismuth borate.", "electronic_dielectric_constant": 4.87, "static_dielectric_constant": 38.5, "mean_born_charges_e": {"Nb": 6.61, "O": -2.44, "Pb": 3.44, "Te": 4.42}}, "run_times": ["r²SCAN+rVV10 relaxation, perturbation theory with a field and Allen–Feldman sums in our DFT code (98 atoms): 807 s on 16 vCPUs (AMD EPYC)."]}